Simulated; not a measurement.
{"formula": "RbK6NaO", "space_group": "P1", "property": "orbital make-up of the electronic states", "method": {"name": "r²SCAN, with Löwdin's projections of the states", "program": "our DFT code", "known_error": "In our tests on 61 crystals, our DFT code and VASP agreed within 0.05 eV on a centre and 1 point on a share nine times in ten, but another choice of orbitals often changes a share by 10 to 60% of itself, and typically moves a centre by 0.1 eV, or by 0.3 for an early metal's d and 0.7 for a metal's p."}, "notes": ["Our DFT code projects the states on free atoms' orbitals, made orthogonal by Löwdin's method, and our own script averages over energy, so counts and shares are approximate.", "A shell's centre is the mean energy of the middle 80% of its filled states, over all its element's atoms, and its marks are the means around their 10% and 90% points. Its count includes its share of the bonds, so a formally empty shell has one too.", "What a shell has below the lowest energy that is counted, as in the 2s bands of N, O and F, is left out, so its count can be short.", "Energies are from the Fermi level, and states are counted down to −12 eV, or −17 for Rb 4p and K 3p. A shell may have gaps between its marks, so its centre is a mean and needn't be a level. Weight in a distant band can pull a mark far out, and the centre too.", "Densities of states are of both spins, and are converged to about 5%, except beside narrow peaks and in dips. Those at the Fermi level are averaged over about 0.1 eV, so beside a steep edge they take in its tail.", "The empty d shells of Rb and K aren't projected on, though those of Ca, Sr and Ba are. So the other atoms' figures take in part of that weight, and can read up to about a fifth higher than they would beside one of those three.", "These states are calculated without spin–orbit coupling, which would split Rb 4p."], "caution": "Some of these results are doubtful; see the notes after them.", "values": {"filled_shells": {"Rb 4p": {"electrons_per_atom": 6.0, "centre_eV": -13.59, "lower_mark_eV": -13.6, "upper_mark_eV": -13.5}, "K 3p": {"electrons_per_atom": 5.9, "centre_eV": -15.84, "lower_mark_eV": -16.0, "upper_mark_eV": -15.6}, "O 2p": {"electrons_per_atom": 5.4, "centre_eV": -2.17, "lower_mark_eV": -2.2, "upper_mark_eV": -2.0}}, "states_at_the_fermi_level_per_eV_per_atom": 0.54, "mean_states_per_eV_per_atom_in_ranges_from_the_fermi_level": {"−1.5 to 0 eV": 0.39, "−0.3 to 0 eV": 0.52, "0 to 0.3 eV": 0.53, "0 to 1.5 eV": 0.67}, "shares_at_the_fermi_level_percent": {"O 2p": 2, "the rest": 98}, "states_at_the_fermi_level_per_eV_per_atom_of_its_element": {"O 2p": 0.11}}, "structure": {"cell": {"a": 8.34, "b": 8.069, "c": 8.611, "alpha": 89.12, "beta": 60.7, "gamma": 89.12}, "sites": [["Rb", "1a", 0, 0, 0], ["K", "1a", 0.0747, 0.4586, 0.6961], ["K", "1a", 0.0676, 0.8518, 0.4689], ["K", "1a", 0.0727, 0.4435, 0.2683], ["K", "1a", 0.4899, 0.7216, 0.4921], ["K", "1a", 0.4887, 0.3182, 0.2888], ["K", "1a", 0.4862, 0.708, 0.0529], ["Na", "1a", 0.5852, 0.1985, 0.7414], ["O", "1a", 0.2796, 0.5867, 0.3781]], "relaxed_in": "r²SCAN", "starting_structure": "a calculated one from the Alexandria database"}, "ground_state": {"method": "r²SCAN", "program": "our DFT code", "energy_above_hull_meV_per_atom": 43, "magnetic_order": "none"}, "notes_on_the_results": {"notes": ["Within 1.5 eV of the Fermi level the density of states, per eV and atom and averaged over about 0.1 eV, is highest (0.87) at the upper end of that range. Within 1.5 eV of the Fermi level it is lowest (0.26) at −1.15 eV.", "The rest of the states lies in shells that aren't named, such as most elements' outer s, or in no orbital, as between the atoms. At the Fermi level it is so large that the named shells are a poor description. Most metals' empty p shells aren't projected on, so their neighbours' counts and shares take in part of that weight.", "The remaining notes are on the crystal's structure and ground state.", "The crystal's relaxation moved far from the starting structure."]}, "run_times": {"this_property": ["Our DFT code, r²SCAN single point with density of states (9 atoms, 5×5×5 k-mesh, 648-point k-mesh for the density of states): 3.2 min on 16 vCPUs (Intel Xeon)."]}}